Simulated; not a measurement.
{"material": "amorphous Al₄₉Y₂₉Hf₂₂ oxide", "family": "amorphous high-κ oxides", "design": {"base": "Al", "second": "Y", "second_percent": 29, "third": "Hf", "third_percent": 22, "fourth": null, "fourth_percent": 0, "nitrogen": 0}, "nominal_atomic_percent": {"Al": 18.77, "Hf": 8.43, "O": 61.69, "Y": 11.11}, "method": "One cell of this glass, which learned potentials quenched from the melt and DFT then relaxed. One cell's values scatter about the glass's. Springs kept the hot anions from pairing. So fast a quench leaves more disorder than a real glass has, and the composition may really crystallise or unmix. VASP then calculated the cells in r²SCAN+rVV10 at one k-point, without spin. A cell counts as relaxed if no force is over 0.15 eV/Å. A learned potential proposes how the ions follow a strain or a field, and directions in which it slides are pinned. That can leave one cell's modulus a fifth too high. The moduli are Voigt's averages, an upper bound. Neighbours are counted within 1.32 times the cation's usual distance to its three nearest anions, and their means are over the cations. The mean bond length averages each kind of bond's median. The formation energy is from the elements' crystals and molecules, whose runs had their own cutoff and k-meshes, with no correction. The electrons' responses are plain r²SCAN's. The spectrum is of independent electrons on a finer mesh, with the empty bands raised by HSE06's shift. Tauc's line is fitted where α is 30,000 to 200,000 per cm, and no gap is given where it ends well below the cells' lowest transitions. The index is at 633 nm, from ε∞ in a finite field, with that spectrum's dispersion.", "check_against_measurements": {"summary": "Against measurements on dense films and bulk glasses of oxides and oxynitrides, this method's mean error, and its root-mean-square error in a change, were: density 1% low and 5% (45 cases); Young's modulus 18% low and 21% (29 cases); index 1% high and 3% (34 cases); dielectric constant κ 3% low and 37% (76 cases); Tauc gap 13% low and 23% (31 cases, and 1 with no value). Over amorphous materials of all sorts, they were 1% high and 2% for 50 bond lengths, and 1% high and 13% for 53 coordination numbers. No formation energy or thermal conductivity was compared.", "properties": {"density": {"bar": "met", "least_change_taken_as_resolved": "12%"}, "Young's modulus": {"bar": "missed, with an error in a change of 21% (23% among films), against a bar of 11% and 64% for predicting no change", "least_change_taken_as_resolved": "26%"}, "refractive index": {"bar": "missed, with an error in a change of 4.1% among films, against a bar of 3.5% and 19% for predicting no change", "least_change_taken_as_resolved": "7%"}, "dielectric constant κ": {"bar": "missed, with an error in a change of 37% (45% among films), against a bar of 15% and 90% for predicting no change", "least_change_taken_as_resolved": "57%"}, "Tauc gap": {"bar": "missed, with an error in a change of 23%, against a bar of 9% and 39% for predicting no change", "least_change_taken_as_resolved": "26%"}, "mean bond length": {"bar": "missed, with an error in a change of 2.7% among films, against a bar of 2% and 22% for predicting no change", "least_change_taken_as_resolved": "4%"}, "mean coordination number": {"bar": "missed, with an error in a change of 13% (15% among films), against a bar of 10% and 69% for predicting no change", "least_change_taken_as_resolved": "17%"}}}, "atoms_in_the_cell": {"Al": 19, "Hf": 9, "O": 63, "Y": 11}, "density_g_per_cm3": 5.392, "youngs_modulus_gpa": 133.331, "mean_coordination": 5.41, "mean_bond_length_angstrom": 2.037, "formation_energy_ev_per_atom": -3.537, "bulk_modulus_gpa": 104.751, "shear_modulus_gpa": 51.764, "failures": [], "structure_from_the_learned_potential": {"cubic_cell_side_angstrom": 10.822, "positions_angstrom": {"Al": [[2.861, 9.845, 5.883], [5.589, 10.219, 5.906], [3.325, 4.071, 8.252], [7.218, 1.876, 1.58], [7.932, 5.213, 6.982], [3.795, 3.696, 5.012], [7.917, 0.406, 7.574], [1.055, 2.489, 9.563], [7.863, 4.544, 1.13], [1.917, 1.933, 6.492], [2.425, 1.252, 3.415], [7.911, 3.366, 4.068], [3.968, 8.242, 3.573], [2.693, 5.885, 2.952], [10.574, 6.238, 1.9], [5.058, 0.08, 2.71], [1.021, 0.212, 0.37], [6.386, 10.809, 10.496], [0.097, 8.179, 10.357]], "Hf": [[6.055, 2.68, 7.168], [9.044, 2.511, 9.965], [2.234, 5.252, 0.032], [2.679, 7.458, 8.303], [5.551, 5.034, 2.613], [3.546, 0.448, 8.647], [9.008, 7.378, 4.361], [9.589, 2.657, 6.713], [10.366, 1.85, 2.358]], "O": [[10.52, 1.376, 0.278], [7.765, 3.511, 5.831], [1.249, 5.285, 2.096], [4.896, 6.705, 3.626], [1.401, 0.469, 2.049], [7.767, 6.365, 5.633], [6.655, 10.602, 8.748], [3.3, 6.975, 10.407], [4.288, 9.357, 2.284], [9.785, 0.102, 3.005], [10.728, 3.873, 10.048], [5.301, 3.843, 4.186], [8.795, 2.929, 1.367], [7.931, 4.269, 10.119], [2.079, 8.419, 6.603], [6.43, 4.563, 7.672], [1.239, 2.599, 3.114], [2.159, 5.404, 8.619], [10.148, 5.873, 3.735], [2.34, 2.571, 8.13], [10.451, 1.961, 8.473], [6.115, 3.323, 1.28], [2.374, 7.612, 3.134], [5.816, 10.583, 4.211], [7.667, 8.451, 3.407], [4.636, 6.878, 7.871], [10.023, 7.896, 2.317], [3.33, 9.279, 9.001], [4.903, 2.021, 8.625], [9.084, 9.963, 8.119], [6.327, 0.296, 1.541], [4.225, 4.337, 9.774], [7.946, 2.163, 8.131], [2.95, 2.136, 5.04], [6.633, 0.851, 6.326], [6.381, 8.893, 10.715], [6.511, 6.005, 0.935], [0.549, 6.549, 0.111], [1.915, 0.814, 9.844], [3.928, 1.414, 2.471], [7.795, 6.488, 8.378], [4.188, 3.838, 6.714], [4.155, 10.756, 6.757], [9.191, 0.731, 6.14], [0.623, 8.062, 8.694], [10.142, 8.81, 5.083], [9.111, 5.784, 1.044], [2.249, 10.448, 4.311], [3.707, 5.097, 1.668], [0.928, 9.32, 0.526], [0.63, 3.013, 6.105], [9.16, 8.064, 10.296], [2.722, 4.975, 4.455], [7.61, 1.291, 10.695], [6.692, 8.934, 6.472], [7.55, 4.737, 2.992], [4.554, 0.279, 10.492], [7.439, 1.827, 3.35], [2.208, 3.208, 10.822], [4.276, 8.776, 5.217], [1.727, 0.237, 6.917], [9.653, 2.977, 4.054], [9.511, 4.623, 7.463]], "Y": [[7.572, 8.617, 8.694], [9.667, 5.681, 9.514], [4.143, 8.852, 0.17], [0.703, 9.365, 3.006], [0.067, 9.579, 7.045], [4.215, 2.471, 0.408], [7.9, 7.805, 1.279], [0.604, 4.256, 4.316], [5.933, 5.625, 9.515], [8.047, 10.74, 4.339], [5.632, 7.104, 5.94]]}}, "structure_relaxed_by_dft": {"cubic_cell_side_angstrom": 10.812, "positions_angstrom": {"Al": [[2.848, 9.847, 5.883], [5.573, 10.227, 5.893], [3.328, 4.068, 8.246], [7.221, 1.869, 1.572], [7.922, 5.197, 6.972], [3.812, 3.687, 5.005], [7.899, 0.402, 7.567], [1.061, 2.486, 9.535], [7.856, 4.539, 1.127], [1.924, 1.928, 6.487], [2.42, 1.26, 3.405], [7.895, 3.361, 4.071], [3.964, 8.246, 3.579], [2.705, 5.876, 2.95], [10.571, 6.227, 1.9], [5.05, 0.093, 2.701], [1.013, 0.215, 0.373], [6.369, 10.793, 10.486], [0.103, 8.17, 10.352]], "Hf": [[6.044, 2.673, 7.185], [9.041, 2.508, 9.948], [2.233, 5.243, 0.035], [2.673, 7.446, 8.28], [5.556, 5.033, 2.613], [3.544, 0.443, 8.642], [9.007, 7.358, 4.342], [9.575, 2.649, 6.694], [10.337, 1.842, 2.372]], "O": [[10.492, 1.362, 0.291], [7.743, 3.511, 5.836], [1.261, 5.281, 2.09], [4.895, 6.706, 3.627], [1.387, 0.473, 2.053], [7.766, 6.35, 5.621], [6.619, 10.601, 8.73], [3.282, 6.97, 10.381], [4.277, 9.36, 2.287], [9.776, 0.078, 3.007], [10.726, 3.863, 10.038], [5.317, 3.826, 4.178], [8.791, 2.933, 1.363], [7.926, 4.269, 10.108], [2.075, 8.407, 6.584], [6.433, 4.545, 7.693], [1.225, 2.599, 3.113], [2.148, 5.393, 8.593], [10.152, 5.853, 3.728], [2.345, 2.567, 8.12], [10.448, 1.952, 8.46], [6.127, 3.326, 1.275], [2.379, 7.604, 3.13], [5.807, 10.593, 4.201], [7.653, 8.441, 3.407], [4.632, 6.873, 7.841], [10.012, 7.883, 2.33], [3.33, 9.268, 8.976], [4.887, 2.044, 8.667], [9.066, 9.965, 8.134], [6.319, 0.295, 1.533], [4.218, 4.366, 9.766], [7.945, 2.154, 8.13], [2.948, 2.135, 5.031], [6.618, 0.868, 6.32], [6.359, 8.877, 10.7], [6.508, 5.994, 0.936], [0.547, 6.543, 0.115], [1.901, 0.806, 9.83], [3.92, 1.424, 2.454], [7.803, 6.49, 8.347], [4.194, 3.822, 6.711], [4.145, 10.778, 6.747], [9.177, 0.714, 6.141], [0.623, 8.045, 8.688], [10.111, 8.794, 5.099], [9.107, 5.778, 1.046], [2.242, 10.452, 4.312], [3.715, 5.09, 1.664], [0.947, 9.307, 0.527], [0.632, 2.993, 6.105], [9.154, 8.061, 10.291], [2.738, 4.967, 4.456], [7.603, 1.283, 10.679], [6.701, 8.957, 6.453], [7.552, 4.734, 2.991], [4.54, 0.269, 10.486], [7.457, 1.817, 3.337], [2.219, 3.202, 10.789], [4.276, 8.791, 5.222], [1.723, 0.235, 6.919], [9.64, 2.973, 4.08], [9.504, 4.605, 7.45]], "Y": [[7.557, 8.614, 8.693], [9.662, 5.679, 9.5], [4.1, 8.847, 0.177], [0.702, 9.356, 3.006], [0.054, 9.575, 7.047], [4.237, 2.478, 0.374], [7.889, 7.805, 1.278], [0.616, 4.251, 4.329], [5.933, 5.639, 9.514], [8.04, 10.699, 4.343], [5.654, 7.114, 5.926]]}}, "run_times": ["melt and quench on the learned potential PET-MAD-S 1.6 (with VASP's single points, to correct its pressure), 6 runs (99 to 102 atoms): 3,064 to 4,604 s each on 4 vCPUs (Intel Xeon).", "r²SCAN+rVV10 relaxation in VASP, 6 runs (99 to 102 atoms): 276 to 887 s each on 16 vCPUs (AMD EPYC, Intel Xeon).", "r²SCAN response to a field in VASP, 4 runs (99 to 102 atoms): 790 to 992 s each on 16 vCPUs (AMD EPYC, Intel Xeon).", "r²SCAN+rVV10 force constants in VASP, 4 runs (99 to 102 atoms): 483 to 753 s each on 16 vCPUs (AMD EPYC, Intel Xeon).", "r²SCAN+rVV10 elastic constants in VASP, 6 runs (99 to 102 atoms): 701 to 1,122 s each on 16 vCPUs (AMD EPYC, Intel Xeon).", "HSE06 levels in VASP, 4 runs (99 to 102 atoms): 127 to 223 s each on 16 vCPUs (AMD EPYC, Intel Xeon).", "r²SCAN optical spectrum in VASP, 4 runs (99 to 102 atoms): 735 to 1,131 s each on 16 vCPUs (AMD EPYC)."]}